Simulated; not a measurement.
{"formula": "Zr6ZnSn", "space_group": "Pm-3", "property": "orbital make-up of the electronic states", "method": {"name": "r²SCAN, with Löwdin's projections of the states", "program": "our DFT code", "known_error": "In our tests on 61 crystals, our DFT code and VASP agreed within 0.05 eV on a centre and 1 point on a share nine times in ten, but another choice of orbitals often changes a share by 10 to 60% of itself, and typically moves a centre by 0.1 eV, or by 0.3 for an early metal's d and 0.7 for a metal's p."}, "notes": ["Our DFT code projects the states on free atoms' orbitals, made orthogonal by Löwdin's method, and our own script averages over energy, so counts and shares are approximate.", "A shell's centre is the mean energy of the middle 80% of its filled states, over all its element's atoms, and its marks are the means around their 10% and 90% points. Its count includes its share of the bonds, so a formally empty shell has one too.", "In our tests against measurement (in arXiv:1505.05245 and arXiv:2007.11150), r²SCAN put the d states of Zn and Cd 1.6 to 3.2 eV too high.", "Energies are from the Fermi level, and states are counted down to −17 eV. A shell may have gaps between its marks, so its centre is a mean and needn't be a level. Weight in a distant band can pull a mark far out, and the centre too.", "Densities of states are of both spins, and are converged to about 5%, except beside narrow peaks and in dips. Those at the Fermi level are averaged over about 0.1 eV, so beside a steep edge they take in its tail.", "The rest of the states lies in shells that aren't named, such as most elements' outer s, or in no orbital, as between the atoms. Most metals' empty p shells aren't projected on, so their neighbours' counts and shares take in part of that weight.", "These states are calculated without spin–orbit coupling, which would split Sn 5p."], "structure": {"cell": {"a": 5.569}, "sites": [["Zr", "6f", 0.2453, 0, 0.5], ["Zn", "1a", 0, 0, 0], ["Sn", "1b", 0.5, 0.5, 0.5]], "relaxed_in": "r²SCAN", "starting_structure": "a calculated one from the Alexandria database"}, "values": {"filled_shells": {"Zr 4d": {"electrons_per_atom": 3.2, "centre_eV": -1.49, "lower_mark_eV": -3.6, "upper_mark_eV": -0.4}, "Zn 3d": {"electrons_per_atom": 9.9, "centre_eV": -6.98, "lower_mark_eV": -7.0, "upper_mark_eV": -7.0}, "Sn 5s": {"electrons_per_atom": 1.3, "centre_eV": -8.33, "lower_mark_eV": -8.6, "upper_mark_eV": -6.0}, "Sn 5p": {"electrons_per_atom": 3.0, "centre_eV": -3.09, "lower_mark_eV": -4.1, "upper_mark_eV": -1.3}}, "states_at_the_fermi_level_per_eV_per_atom": 1.02, "mean_states_per_eV_per_atom_in_ranges_from_the_fermi_level": {"−1.5 to 0 eV": 1.07, "−0.3 to 0 eV": 0.53, "0 to 0.3 eV": 1.43, "0 to 1.5 eV": 0.93}, "shares_at_the_fermi_level_percent": {"Zr 4d": 84, "Sn 5p": 4, "the rest": 11}, "states_at_the_fermi_level_per_eV_per_atom_of_its_element": {"Zr 4d": 1.14, "Zn 3d": 0.027, "Sn 5s": 0.035, "Sn 5p": 0.33}}, "ground_state": {"method": "r²SCAN", "program": "our DFT code", "energy_above_hull_meV_per_atom": 44, "magnetic_order": "none"}, "notes_on_the_results": {"notes": ["Within 1.5 eV of the Fermi level the density of states, per eV and atom and averaged over about 0.1 eV, is highest (1.80) at +0.60 eV. It stays above half of that from −0.03 to +0.83 eV. Within 1.5 eV of the Fermi level it is lowest (0.26) at +1.20 eV."]}, "run_times": {"this_property": ["Our DFT code, r²SCAN single point with density of states (8 atoms, 7×7×7 k-mesh, 12×12×12 k-mesh for the density of states): 31 s on 4 vCPUs (AMD EPYC)."]}}